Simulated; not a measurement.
{"formula": "GdBiCu2O2S2", "space_group": "P4mm", "property": "relaxed structure and formation energy", "method": {"name": "r²SCAN", "program": "dft", "known_error": "On compounds other than oxides and halides in our tests, it missed measured formation enthalpies by 0.06 eV per atom and volumes by 1.6% on average. Its competing phases and elements may have used any of our builds. Put on one zero, their energies agreed within 0.13 meV per atom in nine of ten, but about one magnetic run in fifty ended in another state."}, "notes": ["A learned potential took the relaxation's first steps, and DFT finished it. No distortion of lower symmetry was looked for, except any that an order of spins or orbitals brings, so the crystal may be unstable against one.", "The values with spin–orbit coupling rest on a further run, with no atom moved and the spins started along c. All the others leave it out. In our tests on four compounds of Pb, formation energies lay 0.12 eV per atom below measured enthalpies on average without the coupling, and 0.03 below with it.", "The hull is built from a list of measured and predicted phases of these elements, in the same method. Most of those were relaxed by a learned potential and then loosely by DFT, which in a few left the potential's cell as it was.", "In our tests the cohesive energies of 22 transition metals missed by 0.4 eV per atom on average, and a compound carries its elements' errors in proportion.", "Without spin–orbit coupling, which lowers free atoms of Tl, Pb, Bi and Po, the cohesive energy is too high.", "A label such as S1 counts that element's sites, in the structure's order.", "Our list of phases has no other structure of this formula, so none was compared.", "r²SCAN binds monovalent Cu in oxides too weakly against divalent Cu and the metal, by about 0.1 eV for each Cu atom in our test against measurement. So it makes Cu₂O unstable against CuO and Cu, though the real one is stable.", "Its gap is called direct or indirect in the zone of the magnetic cell, which is twice as large as the crystal's primitive cell and folds its bands.", "With spin–orbit coupling a gap in r²SCAN is usually too narrow, so it needn't be nearer the real one than the gap without.", "r²SCAN can choose the wrong magnetic order, or give one to a crystal that really has none."], "values": {"formation_energy_eV_per_atom": -1.489, "energy_above_hull_meV_per_atom": 4, "cohesive_energy_eV_per_atom": 4.7, "band_gap_eV": 1.06, "gap_is_direct": true, "least_direct_gap_eV": 1.06, "density_g_per_cm3": 7.77, "volume_Å3_per_atom": 15.74, "magnetic_order": "antiferromagnetic", "kind_of_order_is_decided_in_this_method": true, "net_moment_μB_per_formula_unit": 0.0, "formation_energy_with_spin_orbit_eV_per_atom": -1.432, "band_gap_with_spin_orbit_eV": 0.81, "dimensions_of_bonding": 3, "is_polar": true, "nearest_neighbours_Å": {"Bi–O": 2.27, "Gd–O": 2.3, "Cu–S": 2.36}, "neighbours": {"Gd": "4 O at 2.30 Å and 4 S at 3.07 Å", "Bi": "4 O at 2.27 Å and 4 S at 3.25 Å", "Cu": "4 S (2 at 2.36 and 2 at 2.43 Å) and 4 Cu at 2.72 Å [CuS₄ tetrahedron]", "O": "2 Bi at 2.27 Å and 2 Gd at 2.30 Å", "S1": "4 Cu at 2.36 Å and 4 Bi at 3.25 Å", "S2": "4 Cu at 2.43 Å and 4 Gd at 3.07 Å"}, "shortest_distances_of_other_pairs_Å": {"Gd–Cu": 3.49, "Gd–Bi": 3.67, "Bi–Cu": 3.68, "Gd–Gd": 3.84, "Bi–Bi": 3.84}, "lowest_mixture_of_other_formulas": [{"formula": "BiCuOS", "space_group": "P4/nmm", "share_of_atoms": 0.5, "formation_energy_eV_per_atom": -0.763, "structure_is_from": "OQMD"}, {"formula": "Gd2O2S", "space_group": "P-3m1", "share_of_atoms": 0.312, "formation_energy_eV_per_atom": -3.422, "structure_is_from": "the Materials Project"}, {"formula": "Cu3S2", "space_group": "P-42_1m", "share_of_atoms": 0.156, "formation_energy_eV_per_atom": -0.267, "structure_is_by_analogy": true}, {"formula": "Cu", "share_of_atoms": 0.031}], "energy_above_that_mixture_meV_per_atom": 4}, "structure": {"cell": {"a": 3.844, "c": 8.521}, "sites": [["Gd", "1a", 0, 0, 0], ["Bi", "1b", 0.5, 0.5, 0.2894], ["Cu", "2c", 0.5, 0, 0.6583], ["O", "2c", 0.5, 0, 0.1475], ["S", "1a", 0, 0, 0.4978], ["S", "1b", 0.5, 0.5, 0.8322]], "relaxed_in": "r²SCAN", "before_relaxation": {"source": "a calculated one from the Open Quantum Materials Database", "space_group": "P4mm", "cell": {"a": 3.858, "c": 8.454}, "sites": [["Gd", "1a", 0, 0, 0], ["Bi", "1b", 0.5, 0.5, 0.2919], ["Cu", "2c", 0.5, 0, 0.656], ["O", "2c", 0.5, 0, 0.1448], ["S", "1a", 0, 0, 0.4936], ["S", "1b", 0.5, 0.5, 0.8299]]}}, "notes_on_the_results": {"notes": ["Through its 4 O and 4 S, Gd shares faces with 4 Gd, edges with 4 Bi and 4 Cu, and corners with 4 Gd and 8 Cu. Through its 4 O and 4 S, Bi shares faces with 4 Bi, edges with 4 Gd and 4 Cu, and corners with 4 Bi and 8 Cu. Through its 4 S, Cu shares edges with 2 Gd, 2 Bi and 4 Cu, and corners with 4 Gd, 4 Bi and 4 Cu (Cu–S–Cu 105 to 109°).", "The strongest bonds, judged by their lengths, form layers, but the longer bonds between those, of which the shortest is Bi–S at 3.25 Å, add up to enough for the network to count as three-dimensional. They wouldn't if all were about 0.1 Å longer, so calling it three-dimensional says little about how firmly the layers hold.", "The formation energy is relative to ferromagnetic hcp Gd, rhombohedral Bi, fcc Cu, O₂ molecules and orthorhombic S₈.", "At its size, the gap in r²SCAN is typically 20 to 40% too narrow, by our tests, and can be under half the real one."]}, "run_times": {"relaxation_and_ground_state": ["The learned potential PET-OMat, first guess at the structure, which DFT may not use (8 atoms): 9 s on 4 vCPUs (Intel Xeon).", "r²SCAN single point, 9 runs (spin-polarised): from 5 s (8 atoms, 72 k-points, light settings) to 33 s (16 atoms, 54 k-points, light settings) on 4 vCPUs (AMD EPYC), summing to 2.2 min.", "r²SCAN relaxation (8 atoms, 72 k-points, spin-polarised, 8 steps): 38 s on 4 vCPUs (AMD EPYC).", "r²SCAN relaxation, 3 runs (spin-polarised, 5 steps): from 16 s (8 atoms, 294 k-points) to 50 s (8 atoms, 300 k-points) on 16 vCPUs, summing to 93 s.", "r²SCAN single point with band energies, 3 runs (16 atoms, 150 k-points, spin-polarised): from 20 s (bands at 26 k-points) to 25 s (bands at 47 k-points) on 16 vCPUs (AMD EPYC), summing to 66 s.", "r²SCAN single point with band energies (16 atoms, 36 k-points, bands at 11 k-points, spin-polarised): 34 s on 4 vCPUs (AMD EPYC).", "r²SCAN+SOC single point with band energies, 2 runs (16 atoms, 36 k-points): 13 s (with a search for the band edges over many further k-points) and 18 s (bands at 11 k-points) on 16 vCPUs (AMD EPYC).", "Together these used 65 vCPU-minutes."]}}